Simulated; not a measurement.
{"formula": "HfPN3", "space_group": "C2/c", "property": "spin–orbit splittings at the band edges", "method": {"name": "r²SCAN with spin–orbit coupling", "program": "dft", "known_error": "In our tests on 11 semiconductors with no atom heavier than tellurium, r²SCAN's split-off energies were typically 5% under the measured ones (in Carrier and Wei, arXiv:cond-mat/0403409), while its gaps are usually too narrow, and its spin splittings have had only one test against measurement (Sakano et al., arXiv:1205.3005)."}, "notes": ["The bands, and so the gap, were made self-consistent with spin–orbit coupling, with no atom moved.", "The crystal has an inversion, which with time reversal keeps every level twofold, so no band's spins are split.", "Coordinates of k are in the reciprocal axes of the conventional cell.", "The remaining notes are on the crystal's structure and ground state.", "The gap in r²SCAN is typically 20 to 30% too narrow, by our tests."], "caution": "The crystal's structure or ground state is in some doubt; see the notes after the results.", "values": {"r²SCAN_gap_without_the_coupling_eV": 2.74, "r²SCAN_gap_with_the_coupling_eV": 2.74, "valence_top_at": "zone-boundary point k = (1, 0, 0)", "conduction_bottom_at": "near k = (0.13, 0, −0.42)", "valence_spin_splitting_meV": 0, "valence_spin_splitting_coefficient_α_eV_Å": 0, "conduction_spin_splitting_meV": 0, "conduction_spin_splitting_coefficient_α_eV_Å": 0}, "structure": {"cell": {"a": 9.774, "b": 8.764, "c": 5.234, "beta": 105.22}, "sites": [["Hf", "4e", 0, 0.1021, 0.25], ["Hf", "4e", 0, 0.6748, 0.25], ["P", "8f", 0.2095, 0.4068, 0.2553], ["N", "8f", 0.1202, 0.1048, 0.6546], ["N", "8f", 0.1282, 0.2561, 0.1327], ["N", "8f", 0.1428, 0.4677, 0.5044]], "relaxed_in": "r²SCAN", "starting_structure": "a guess, made by putting other elements into another crystal's structure, and relaxing or resizing it with learned potentials"}, "ground_state": {"method": "r²SCAN", "program": "dft", "energy_above_hull_meV_per_atom": 0, "magnetic_order": "none"}, "notes_on_the_results": {"notes": ["Without the coupling, neither edge is a threefold level that lies clear of the other bands, so no split-off energy is given.", "The remaining notes are on the crystal's structure and ground state.", "Started from a learned potential's guess instead, DFT relaxes the crystal into another form, with space group C2/c and 11.52 Å³ per atom, which is 8 meV per atom lower, and which the energy above the hull doesn't count."]}, "run_times": {"this_property": ["r²SCAN+SOC single point with band energies (20 atoms, 48 k-points, with a search for the band edges over many further k-points): 21 s on 16 vCPUs (AMD EPYC)."]}}